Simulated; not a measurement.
{"formula": "BiCrF6", "space_group": "R-3", "property": "refractive index and optical absorption", "method": {"name": "r²SCAN+U by independent particles, moved to HSE06's gap, without excitons, local fields, phonons or spin–orbit coupling", "program": "dft", "known_error": "We have no test on magnets, and in our tests on 54 other crystals with direct gaps over 1.2 eV, it missed the refractive index measured below the gap by 3% on average."}, "notes": ["In a magnet one shift for all transitions is crude, and those within an ion's own shell, which colour many such crystals, are missing. If p, d or f levels of Bi form a band edge, spin–orbit coupling mixes them, which can brighten a weak or forbidden transition, though not one that parity forbids.", "Spin–orbit coupling, which is left out, narrows the band gap by an estimated 0.35 eV, and may move the onsets by as much.", "The onsets share the error of HSE06's gap. In our tests on 44 magnetic insulators of 3d metals, HSE06 missed the measured gap, mostly an edge of absorption, by 0.7 eV on average, and was usually too wide.", "Coordinates of k are in the reciprocal axes of the conventional cell.", "The remaining notes are on the crystal's structure and ground state.", "In our tests on five chlorides and bromides, the gap in r²SCAN with a U was up to 1.5 eV too narrow. We have tested no fluoride, whose gap may be several eV too narrow.", "With spin–orbit coupling a gap in r²SCAN+U is usually too narrow, so it needn't be nearer the real one than the gap without.", "r²SCAN+U can choose the wrong magnetic order, or give one to a crystal that really has none."], "caution": "The crystal's structure or ground state is in some doubt; see the notes after the results.", "values": {"refractive_index_at_long_wavelengths": 1.64, "electronic_permittivity": 2.68, "refractive_index_at_589_nm": 1.66, "refractive_index_at_589_nm_by_polarisation": {"across c": 1.65, "along c": 1.67}, "birefringence_at_long_wavelengths": 0.014, "birefringence_at_589_nm": 0.016, "abbe_number": 45, "onset_of_direct_absorption_at_1_per_μm_eV": 5.28, "onset_above_band_gap_eV": 0.4, "onset_of_direct_absorption_at_10_per_μm_eV": 6.64, "direct_absorption_at_589_nm_per_μm": 0, "efficiency_of_an_ideal_solar_cell_0.5_μm_thick_by_direct_absorption_percent": 0.0}, "structure": {"cell": {"a": 5.264, "c": 14.64}, "sites": [["Bi", "3a", 0, 0, 0], ["Cr", "3b", 0, 0, 0.5], ["F", "18f", 0.0037, 0.2966, 0.5764]], "relaxed_in": "r²SCAN+U (U = 1 eV on Cr)", "starting_structure": "a calculated one from the Alexandria database"}, "ground_state": {"method": "r²SCAN+U", "program": "dft", "energy_above_hull_meV_per_atom": 43, "magnetic_order": "ferromagnetic", "kind_of_order_is_decided_in_this_method": false}, "notes_on_the_results": {"notes": ["Every transition is moved up by 1.57 eV, which makes the least direct gap 5.26 eV, as in HSE06. The band gap in HSE06 is 4.89 eV, and without phonons nothing is absorbed between the two.", "The transition across r²SCAN+U's least direct gap, at the zone-boundary point k = (0.5, 0, 0.5), is forbidden or nearly so: its Kane energy 2|p|²/m is under 0.01 eV. The first transition at that point whose mean Kane energy is 1 eV or more lies 1.38 eV higher.", "The polarisations' onsets lie close together: their spread, from where one reaches 1 per μm to where all do, is 0.06 eV.", "Up to 12 eV, the mean ε₂, smoothed, has peaks of 0.38 at 5.6 eV, 2.8 at 7.6 eV and 4.7 at 9.5 eV.", "The remaining notes are on the crystal's structure and ground state.", "The magnetic order is undecided, since the lowest states are too close to rank with confidence.", "The gap depends on the order: in r²SCAN+U and on the same k-points, another state, with opposed spins and no net moment, has a gap that is 0.11 eV wider."]}, "run_times": {"this_property": ["HSE06 single point with band energies (8 atoms, 50 k-points, bands at 3 k-points, spin-polarised): 22 s on 16 vCPUs (AMD EPYC).", "r²SCAN+U single point with independent-particle optics, 2 runs (8 atoms, 400 k-points, spin-polarised): 39 s (1 k-point for the optics, 20 empty bands) and 5.2 min (31 empty bands) on 4 vCPUs (AMD EPYC).", "Together these used 29 vCPU-minutes."]}}